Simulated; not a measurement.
{"formula": "NpOBr", "space_group": "R-3m", "property": "band gap", "method": {"name": "HSE06, without phonons or spin–orbit coupling", "program": "dft", "known_error": "We have no test on such magnets, and in our tests on four magnetic dioxides of actinides HSE06 missed the measured gap by 0.3 eV on average."}, "notes": ["Whether the gap is direct is judged in the zone of the magnetic cell, which is twice as large as the crystal's primitive cell and folds its bands.", "Spin–orbit coupling, which is left out, splits a partly filled f shell, and may change this gap markedly.", "The remaining notes are on the crystal's structure and ground state.", "A partly filled 5f shell has several states in r²SCAN, and a calculation can end in one that is up to 0.1 eV per atom above the lowest, with another gap and another ranking of the magnetic orders.", "The ground state's moments on neptunium are the spins alone, without the orbital moments that spin–orbit coupling brings. The real moments on neptunium, and their order, may be quite different, or they may vanish.", "r²SCAN puts the filled 5f levels of neptunium too high and the empty ones too low, so the real gap may be much wider than r²SCAN's, as it was by 1.5 to 2 eV in our tests of three dioxides.", "r²SCAN+rVV10 can choose the wrong magnetic order, or give one to a crystal that really has none."], "caution": "The crystal's structure or ground state is in some doubt; see the notes after the results.", "values": {"band_gap_eV": 2.23, "gap_type": "indirect", "least_direct_gap_eV": 2.33, "band_gap_with_spin_orbit_eV": null}, "structure": {"cell": {"a": 3.952, "c": 30.331}, "sites": [["Np", "6c", 0, 0, 0.216], ["O", "6c", 0, 0, 0.1377], ["Br", "6c", 0, 0, 0.3851]], "relaxed_in": "r²SCAN+rVV10", "starting_structure": "a calculated one from the Alexandria database"}, "ground_state": {"method": "r²SCAN+rVV10", "program": "dft", "energy_above_hull_meV_per_atom": 68, "band_gap_eV": 1.02, "band_gap_with_spin_orbit_eV": 0.85, "magnetic_order": "antiferromagnetic"}, "notes_on_the_results": {"notes": ["HSE06 with spin–orbit coupling isn't set up here for magnets. The change that the coupling makes in r²SCAN+rVV10 would leave a gap of 2.07 eV, but what it does to this partly filled shell there needn't hold in HSE06.", "The remaining notes are on the crystal's structure and ground state.", "The crystal lies 68 meV per atom above another structure of this formula, one built by analogy with a form of PuOBr, in space group P4/nmm.", "In its magnetic order, a distortion strains the crystal by up to 0.5% and shifts atoms by up to 0.03 Å, which is averaged out in the structure that is given."]}, "run_times": {"this_property": ["HSE06 single point with band energies, 2 runs (12 atoms, 36 k-points, bands at 7 k-points, spin-polarised): 6.6 to 9.3 min each on 16 vCPUs.", "PBEsol+U single point, 2 runs (12 atoms, 15 k-points, spin-polarised): 17 s to 2.5 min each on 4 vCPUs (Intel Xeon).", "PBEsol+U search for the lowest filling of the orbitals (12 atoms, 15 k-points, spin-polarised, light settings): 2.2 min on 4 vCPUs (Intel Xeon).", "Together these used 4.6 vCPU-hours."]}}